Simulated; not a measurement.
{"formula": "Pd4AuBi", "space_group": "C2/m", "property": "Mössbauer parameters", "of": {"nucleus": "197Au"}, "method": {"name": "r²SCAN", "program": "dft", "known_error": "Those of linear gold(I) were 11 to 38% too small, and those of square-planar gold(III) up to 1.9 mm/s off, most of all where the measured one is near zero."}, "notes": ["Spin–orbit coupling is left out, which can move the gradients at and beside Au and Bi. In our tests it moved some heavy elements' by next to nothing, and Bi's in Bi₂Se₃ by over half."], "structure": {"cell": {"a": 9.006, "b": 4.042, "c": 5.906, "beta": 109.45}, "sites": [["Pd", "4i", 0.3307, 0, 0.1602], ["Pd", "4i", 0.3339, 0, 0.673], ["Au", "2a", 0, 0, 0], ["Bi", "2c", 0, 0, 0.5]], "relaxed_in": "r²SCAN", "starting_structure": "a calculated one from the Alexandria database"}, "values": {"sites": {"Au": {"isomer_shift_mm_per_s": null, "quadrupole_splitting_mm_per_s": 1.92, "Vzz_1e21_V_per_m2": 17.9, "asymmetry": 0.2, "Vzz_axis": "along c (towards a neighbouring Bi)"}}}, "ground_state": {"method": "r²SCAN", "program": "dft", "energy_above_hull_meV_per_atom": 34, "magnetic_order": "none"}, "notes_on_the_results": {"notes": ["The parameters are for atoms at rest. Velocities are for the γ ray of 77.3 keV. The splitting has the sign of eQVzz, for the ground level's tabulated quadrupole moment Q of +547 mb (Stone, IAEA, INDC(NDS)-0833, 2021).", "At Au the isomer shift comes out as +0.94 mm/s.", "By Löwdin's projections in the DFT code, Au's d orbitals hold 9.71 electrons, and dxy + dx²−y² − (dxz + dyz)/2 − dz² is +0.03, with z along the axis of Vzz. These counts move charge from anions to cations, so they compare only between sites with like neighbours, and to about 0.03 electron. A positive imbalance makes Vzz more positive, but uneven p orbitals, which aren't counted, often outweigh it.", "The isomer shift is against a source in Pt, from the density at the nucleus by a straight line that is fitted to the measured shifts of 12 sites. It misses those by nearly a fifth of their range, so the shift isn't given as a value.", "The remaining notes are on the crystal's structure and ground state.", "Another structure of this formula, one from Alexandria in space group C2/m too but with its atoms arranged differently, lies 7 meV per atom below the crystal."]}, "run_times": {"this_property": ["r²SCAN single point with electric field gradients (6 atoms, 3,840 k-points): 51 s on 16 vCPUs (Intel Xeon).", "r²SCAN single point with electric field gradients on a coarser k-mesh as a check (6 atoms, 1,944 k-points): 74 s on 4 vCPUs (Intel Xeon).", "r²SCAN single point (6 atoms, 972 k-points): 67 s on 4 vCPUs (Intel Xeon).", "Together these used 23 vCPU-minutes."]}}